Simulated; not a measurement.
{"formula": "LaNi9Zn2", "space_group": "P4/mbm", "property": "relaxed structure and formation energy", "method": {"name": "r²SCAN", "program": "dft", "known_error": "On magnetic metals in our tests, it missed measured formation enthalpies by 0.08 eV per atom and volumes by 2% on average. Its competing phases and elements may have used any of our builds. Put on one zero, their energies agreed within 0.13 meV per atom in nine of ten, but about one magnetic run in fifty ended in another state."}, "notes": ["A learned potential took the relaxation's first steps, and DFT finished it. No distortion of lower symmetry was looked for, except any that an order of spins or orbitals brings, so the crystal may be unstable against one.", "The hull is built from a list of measured and predicted phases of these elements, in the same method. Most of those were relaxed by a learned potential and then loosely by DFT, which in a few left the potential's cell as it was.", "In our tests the cohesive energies of 22 transition metals missed by 0.4 eV per atom on average, and a compound carries its elements' errors in proportion.", "The states at the Fermi level are averaged over about 0.1 eV.", "A label such as Ni1 counts that element's sites, in the structure's order.", "The formation energy is relative to double hcp La, ferromagnetic fcc Ni and hcp Zn.", "r²SCAN can give a metal moments that are too large, or that the real one lacks, and can choose the wrong order."], "structure": {"cell": {"a": 8.069, "c": 4.735}, "sites": [["La", "2a", 0, 0, 0], ["Ni", "2c", 0, 0.5, 0.5], ["Ni", "8j", 0.0674, 0.2139, 0.5], ["Ni", "8k", 0.1774, 0.6774, 0.2449], ["Zn", "4g", 0.3841, 0.8841, 0]], "relaxed_in": "r²SCAN", "before_relaxation": {"source": "a calculated one from the Alexandria database", "space_group": "P4/mbm", "cell": {"a": 8.143, "c": 4.775}, "sites": [["La", "2a", 0, 0, 0], ["Ni", "2c", 0, 0.5, 0.5], ["Ni", "8j", 0.0659, 0.2128, 0.5], ["Ni", "8k", 0.1779, 0.6779, 0.244], ["Zn", "4g", 0.3835, 0.8835, 0]]}}, "values": {"formation_energy_eV_per_atom": -0.177, "energy_above_hull_meV_per_atom": 25, "cohesive_energy_eV_per_atom": 4.24, "band_gap_eV": 0.0, "states_at_fermi_level_per_eV_per_atom": 0.85, "unenhanced_sommerfeld_coefficient_mJ_per_K2_per_mol_of_atoms": 2.0, "density_g_per_cm3": 8.6, "volume_Å3_per_atom": 12.84, "magnetic_order": "ferromagnetic", "kind_of_order_is_decided_in_this_method": true, "net_moment_μB_per_formula_unit": 4.52, "dimensions_of_bonding": 3, "is_polar": false, "nearest_neighbours_Å": {"Ni–Ni": 2.32, "Ni–Zn": 2.63, "La–Ni": 2.98}, "neighbours": {"La": "16 Ni (8 at 2.98 and 8 at 3.19 Å) and 4 Zn at 3.24 Å", "Ni1": "8 Ni (4 at 2.36 and 4 at 2.37 Å) and 4 Zn at 2.71 Å [icosahedron]", "Ni2": "8 Ni at 2.37 to 2.56 Å, 2 Zn at 2.76 Å and 2 La at 2.98 Å [distorted icosahedron]", "Ni3": "7 Ni at 2.32 to 2.48 Å, 3 Zn (1 at 2.63 and 2 at 2.68 Å) and 2 La at 3.19 Å [icosahedron]", "Zn": "12 Ni at 2.63 to 2.76 Å, 1 Zn at 2.64 Å and 2 La at 3.24 Å"}, "lowest_mixture_of_other_formulas": [{"formula": "LaNi5", "space_group": "P6/mmm", "share_of_atoms": 0.5, "formation_energy_eV_per_atom": -0.235, "structure_is_from": "the Materials Project"}, {"formula": "NiZn", "space_group": "P4/mmm", "share_of_atoms": 0.333, "formation_energy_eV_per_atom": -0.254, "structure_is_from": "the Materials Project"}, {"formula": "Ni", "share_of_atoms": 0.167}], "energy_above_that_mixture_meV_per_atom": 25}, "notes_on_the_results": {"notes": ["Learned potentials relaxed some other structures of this formula and put them higher, and DFT didn't calculate them. The nearest is in space group R-3m, and is estimated to lie about 65 meV per atom higher.", "The relaxed crystal is itself among the listed phases, one from Alexandria."]}, "run_times": {"relaxation_and_ground_state": ["The learned potential PET-OMat, first guess at the structure, which DFT may not use (24 atoms): 9 s on 4 vCPUs (AMD EPYC).", "r²SCAN single point, 2 runs (24 atoms): 20 s (108 k-points, light settings) and 38 s (45 k-points, spin-polarised) on 4 vCPUs (Intel Xeon).", "r²SCAN single point, 66 runs (spin-polarised): from 16 s to 3.1 min (both of those: 24 atoms, 108 k-points, light settings) on 16 vCPUs, summing to 66 min.", "r²SCAN relaxation, 4 runs (spin-polarised, 4 steps): from 53 s (24 atoms, 128 k-points) to 5.1 min (48 atoms, 150 k-points) on 16 vCPUs (Intel Xeon), summing to 9.7 min.", "r²SCAN single point, 14 runs (24 atoms, 108 k-points, spin-polarised, light settings): 2.3 to 18 min each on 16 vCPUs (Intel Xeon), summing to 96 min.", "r²SCAN single point, 5 runs (24 atoms, 108 k-points, spin-polarised, light settings): 6.4 to 23 min each on 32 vCPUs, summing to 77 min.", "r²SCAN single point, with its SCF unconverged, 5 runs (24 atoms, 108 k-points, spin-polarised, light settings): 9.0 to 21 min each on 16 vCPUs, summing to 77 min.", "r²SCAN single point with band energies (24 atoms, 300 k-points, bands at 93 k-points, spin-polarised): 1.9 min on 16 vCPUs (Intel Xeon).", "Together these used 108 vCPU-hours."]}}